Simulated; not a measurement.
{"formula": "TaRhAl2", "space_group": "P4/mmm", "property": "plasma frequency and Fermi velocity", "method": {"name": "r²SCAN", "program": "The DFT code and BoltzTraP2 26.3.1", "known_error": "In our tests on 28 metals, its plasma frequencies missed the measured ones by 13% in the median and were mostly too high, most of all in the magnets Fe and FeSn, at 1.7 and 2.6 times the measured."}, "notes": ["BoltzTraP2 interpolated the bands from 765 irreducible k-points. The sums over the Fermi surface are at 300 K, without spin–orbit coupling. The plasma frequency is Drude's, unscreened. All electrons are taken to have one mean free path λ, which isn't calculated. Correlations that make electrons heavier are left out."], "values": {"plasma_frequency_eV": 4.67, "rms_fermi_velocity_1e5_m_per_s": 6.51, "resistivity_times_mean_free_path_1e-16_ohm_m2": 15.9, "lowest_plasma_frequency_eV": 4.46, "highest_plasma_frequency_eV": 4.77, "resistivity_times_mean_free_path_along_best_axis_1e-16_ohm_m2": 15.3, "resistivity_times_mean_free_path_along_worst_axis_1e-16_ohm_m2": 17.3}, "structure": {"cell": {"a": 2.926, "c": 6.932}, "sites": [["Ta", "1a", 0, 0, 0], ["Rh", "1b", 0, 0, 0.5], ["Al", "2h", 0.5, 0.5, 0.2838]], "relaxed_in": "r²SCAN", "starting_structure": "a calculated one from the Alexandria database"}, "ground_state": {"method": "r²SCAN", "program": "dft", "energy_above_hull_meV_per_atom": 39, "magnetic_order": "none"}, "notes_on_the_results": {"notes": ["The plasma frequency is 4.77 eV in the ab plane and 4.46 along c, with a root mean square of 4.67. On their own k-mesh, these sums have 0.29 states per eV and atom at the Fermi level.", "The resistivity times λ is 15.3 × 10⁻¹⁶ Ω m² in the ab plane and 17.3 along c, with a harmonic mean of 15.9."]}, "run_times": {"this_property": ["r²SCAN single point with band energies, 5 runs (4 atoms, 726 k-points): from 7 s (bands at 126 k-points) to 8 s (bands at 320 k-points) on 4 vCPUs (AMD EPYC), summing to 38 s.", "BoltzTraP2, band interpolation and Boltzmann transport, 3 runs (4 atoms, 4 bands): from 8 s (312 irreducible k-points) to 10 s (765 irreducible k-points) on 4 vCPUs (AMD EPYC), summing to 27 s.", "Together these used 4.3 vCPU-minutes."]}}